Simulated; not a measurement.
{"formula": "Zr4Co3Ir", "space_group": "Pmmm", "property": "relaxed structure and formation energy", "method": {"name": "r²SCAN", "program": "dft", "known_error": "On magnetic metals in our tests, it missed measured formation enthalpies by 0.08 eV per atom and volumes by 2% on average. Its competing phases and elements may have used any of our builds. Put on one zero, their energies agreed within 0.13 meV per atom in nine of ten, but about one magnetic run in fifty ended in another state."}, "notes": ["A learned potential took the relaxation's first steps, and DFT finished it. No distortion of lower symmetry was looked for, except any that an order of spins or orbitals brings, so the crystal may be unstable against one.", "The values with spin–orbit coupling rest on a further run, with no atom moved and the spins started along c. All the others leave it out.", "The hull is built from a list of measured and predicted phases of these elements, in the same method. Most of those were relaxed by a learned potential and then loosely by DFT, which in a few left the potential's cell as it was.", "In our tests the cohesive energies of 22 transition metals missed by 0.4 eV per atom on average, and a compound carries its elements' errors in proportion.", "The states at the Fermi level are averaged over about 0.1 eV.", "A label such as Zr1 counts that element's sites, in the structure's order.", "The formation energy is relative to ω-Zr (lower in r²SCAN than its usual form), ferromagnetic fcc Co (lower in r²SCAN than its usual form) and fcc Ir.", "Our list of phases has no other structure of this formula, so none was compared.", "r²SCAN puts the magnetic metals Cr, Fe and Co too low in energy beside many of their compounds, so one that has been made can seem unstable, most of all where that element is among its competing phases. In our tests, the formation energies of CoSb, Co₂P, Zr₂Co, HfCo₂, FeGe, FeSi and Cr₃Si lay about 0.1 to 0.2 eV per atom above measured ones, but those of Pt's alloys with Cr or Fe (CrPt₃, FePt, FePt₃ and Fe₃Pt) lay about as far below.", "r²SCAN can give a metal moments that are too large, or that the real one lacks, and can choose the wrong order."], "values": {"formation_energy_eV_per_atom": -0.486, "energy_above_hull_meV_per_atom": 0, "cohesive_energy_eV_per_atom": 5.99, "band_gap_eV": 0.0, "states_at_fermi_level_per_eV_per_atom": 0.58, "unenhanced_sommerfeld_coefficient_mJ_per_K2_per_mol_of_atoms": 1.37, "density_g_per_cm3": 9.0, "volume_Å3_per_atom": 16.93, "magnetic_order": "ferromagnetic", "kind_of_order_is_decided_in_this_method": true, "net_moment_μB_per_formula_unit": 3.75, "formation_energy_with_spin_orbit_eV_per_atom": -0.486, "band_gap_with_spin_orbit_eV": 0.0, "states_at_fermi_level_with_spin_orbit_per_eV_per_atom": 0.59, "dimensions_of_bonding": 3, "is_polar": false, "nearest_neighbours_Å": {"Zr–Co": 2.76, "Zr–Ir": 2.8}, "neighbours": {"Zr1": "8 Co at 2.80 Å and 6 Zr (4 at 3.19 and 2 at 3.24 Å)", "Zr2": "4 Ir at 2.80 Å, 4 Co at 2.81 Å and 6 Zr (2 at 3.24 and 4 at 3.27 Å)", "Zr3": "6 Co (2 at 2.76 and 4 at 2.80 Å), 2 Ir at 2.84 Å and 6 Zr (2 at 3.19, 2 at 3.24 and 2 at 3.27 Å)", "Co1": "8 Zr (4 at 2.76 and 4 at 2.80 Å) and 6 Co (4 at 3.22 and 2 at 3.24 Å)", "Co2": "8 Zr (6 at 2.80 and 2 at 2.81 Å), 4 Co (2 at 3.22 and 2 at 3.24 Å) and 2 Ir at 3.24 Å", "Ir": "8 Zr (4 at 2.80 and 4 at 2.84 Å), 4 Co at 3.24 Å and 2 Ir at 3.24 Å"}, "lowest_mixture_of_other_formulas": [{"formula": "ZrCo", "space_group": "Pm-3m", "share_of_atoms": 0.5, "formation_energy_eV_per_atom": -0.318, "structure_is_from": "the Materials Project"}, {"formula": "Zr2CoIr", "space_group": "Fm-3m", "share_of_atoms": 0.5, "formation_energy_eV_per_atom": -0.649, "structure_is_by_analogy": true}], "energy_above_that_mixture_meV_per_atom": -3}, "structure": {"cell": {"a": 3.244, "b": 4.567, "c": 9.14}, "sites": [["Zr", "1a", 0, 0, 0], ["Zr", "1c", 0, 0, 0.5], ["Zr", "2r", 0, 0.5, 0.2443], ["Co", "1f", 0.5, 0.5, 0], ["Co", "2s", 0.5, 0, 0.2491], ["Ir", "1h", 0.5, 0.5, 0.5]], "relaxed_in": "r²SCAN", "before_relaxation": {"source": "a calculated one from the Alexandria database", "space_group": "Pmmm", "cell": {"a": 3.281, "b": 4.543, "c": 9.044}, "sites": [["Zr", "1a", 0, 0, 0], ["Zr", "1c", 0, 0, 0.5], ["Zr", "2r", 0, 0.5, 0.2424], ["Co", "1f", 0.5, 0.5, 0], ["Co", "2s", 0.5, 0, 0.249], ["Ir", "1h", 0.5, 0.5, 0.5]]}}, "run_times": {"relaxation_and_ground_state": ["The learned potential PET-OMat, first guess at the structure, which DFT may not use (8 atoms): 13 s on 4 vCPUs (AMD EPYC).", "r²SCAN single point, 9 runs (8 atoms): from 10 s (324 k-points, light settings) to 25 s (384 k-points, spin-polarised, light settings) on 4 vCPUs (AMD EPYC), summing to 2.9 min.", "r²SCAN single point, 17 runs (spin-polarised): from 12 s (8 atoms, 640 k-points) to 53 s (16 atoms, 320 k-points) on 16 vCPUs (AMD EPYC), summing to 5.9 min.", "r²SCAN relaxation, 4 runs (spin-polarised): from 17 s (8 atoms, 288 k-points, 5 steps) to 55 s (16 atoms, 320 k-points, 4 steps) on 16 vCPUs (AMD EPYC), summing to 2.8 min.", "r²SCAN single point with band energies (8 atoms, 640 k-points, bands at 269 k-points, spin-polarised): 23 s on 16 vCPUs (AMD EPYC).", "r²SCAN single point with density of states (8 atoms, 180 k-points, 1,440-point k-mesh for the density of states, spin-polarised): 14 s on 16 vCPUs (AMD EPYC).", "r²SCAN+SOC single point with density of states (8 atoms, 180 k-points, 1,440-point k-mesh for the density of states): 40 s on 16 vCPUs (AMD EPYC).", "Together these used 2.9 vCPU-hours."]}}